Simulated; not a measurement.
{"formula": "KTlH2Cl4", "space_group": "I422", "property": "electric field gradients and quadrupole couplings", "method": {"name": "r²SCAN", "program": "dft", "known_error": "In our tests on 74 crystals, 83 quadrupole couplings of various elements lay typically 10% from the measured ones, and within 25% four times in five, though small ones can be far off."}, "notes": ["The gradients are for atoms at rest. Vzz is the tensor's principal value of largest size. A coupling is the size of eQVzz/h, for the isotope's tabulated quadrupole moment Q (Stone, IAEA, INDC(NDS)-0833, 2021).", "Spin–orbit coupling is left out, which can move the gradients at and beside Tl. In our tests it moved some heavy elements' by next to nothing, and Bi's in Bi₂Se₃ by over half.", "We haven't compared a gradient at Tl with measurement, so the known error doesn't cover it.", "Our tests had no ²H.", "The remaining notes are on the crystal's structure and ground state.", "Without spin–orbit coupling, the gap in r²SCAN of a halide of Tl or Pb is typically about 10% too narrow.", "With spin–orbit coupling a gap in r²SCAN is usually too narrow, so it needn't be nearer the real one than the gap without."], "values": {"sites": {"K": {"Vzz_1e21_V_per_m2": 0.34, "asymmetry": 0.0, "isotope": "39K", "quadrupole_coupling_size_MHz": 0.491, "highest_NQR_line_MHz": 0.245}, "Tl": {"Vzz_1e21_V_per_m2": 0.191, "asymmetry": 0.0}, "H": {"Vzz_1e21_V_per_m2": 0.54, "asymmetry": 0.02, "isotope": "2H", "quadrupole_coupling_size_MHz": 0.037, "highest_NQR_line_MHz": 0.028}, "Cl": {"Vzz_1e21_V_per_m2": 11.8, "asymmetry": 0.15, "Vzz_axis": "at right angles to c (towards a neighbouring H)", "isotope": "35Cl", "quadrupole_coupling_size_MHz": 23.3, "highest_NQR_line_MHz": 11.7}}}, "structure": {"cell": {"a": 6.995, "c": 7.899}, "sites": [["K", "2a", 0, 0, 0], ["Tl", "2b", 0, 0, 0.5], ["H", "4d", 0, 0.5, 0.25], ["Cl", "8j", 0.3427, 0.8427, 0.25]], "relaxed_in": "r²SCAN", "starting_structure": "a guess, made by putting other elements into another crystal's structure, and relaxing or resizing it with learned potentials"}, "ground_state": {"method": "r²SCAN", "program": "dft", "energy_above_hull_meV_per_atom": 1, "magnetic_order": "none"}, "notes_on_the_results": {"notes": ["Among the atoms of Cl, Vzz lies along 2 different directions.", "By Löwdin's projections, Cl's p orbital along the axis of Vzz holds 1.64 electrons, and the two across it 1.92 each on average. These counts move charge from anions to cations, so they compare only between sites with like neighbours, and to about 0.03 electron. In our tests such counts followed large changes of a gradient, but not always those of about 10%."]}, "run_times": {"this_property": ["r²SCAN single point with electric field gradients (8 atoms, 192 k-points): 8 s on 4 vCPUs (Intel Xeon).", "r²SCAN single point (8 atoms, 192 k-points): 13 s on 4 vCPUs (Intel Xeon).", "Together these used 84 vCPU-seconds."]}}